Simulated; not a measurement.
{"formula": "Fe23B6", "space_group": "Fm-3m", "property": "plasma frequency and Fermi velocity", "method": {"name": "r²SCAN", "program": "The DFT code and BoltzTraP2 26.3.1", "known_error": "In our tests on 28 metals, its plasma frequencies missed the measured ones by 13% in the median and were mostly too high, most of all in the magnets Fe and FeSn, at 1.7 and 2.6 times the measured."}, "notes": ["BoltzTraP2 interpolated the bands from 1059 irreducible k-points. The sums over the Fermi surface are at 300 K, without spin–orbit coupling. The plasma frequency is Drude's, unscreened. All electrons are taken to have one mean free path λ, which isn't calculated. Correlations that make electrons heavier are left out.", "These are the figures of the magnetic order that is given, and can change much with that order.", "The remaining notes are on the crystal's structure and ground state.", "r²SCAN puts the magnetic metals Cr, Fe and Co too low in energy beside many of their compounds, so one that has been made can seem unstable, most of all where that element is among its competing phases.", "r²SCAN can give a metal moments that are too large, or that the real one lacks, and can choose the wrong order."], "values": {"plasma_frequency_eV": 2.6, "rms_fermi_velocity_1e5_m_per_s": 2.39, "resistivity_times_mean_free_path_1e-16_ohm_m2": 21.9, "spin_polarisation_of_current_percent": 62}, "structure": {"cell": {"a": 10.666}, "sites": [["Fe", "4a", 0, 0, 0], ["Fe", "8c", 0.25, 0.25, 0.25], ["Fe", "32f", 0.383, 0.383, 0.383], ["Fe", "48h", 0, 0.1719, 0.1719], ["B", "24e", 0.2748, 0, 0]], "relaxed_in": "r²SCAN", "starting_structure": "a calculated one from the Materials Project"}, "ground_state": {"method": "r²SCAN", "program": "dft", "energy_above_hull_meV_per_atom": 33, "magnetic_order": "ferromagnetic"}, "notes_on_the_results": {"notes": ["The mean plasma frequency is 2.34 eV for the majority spin and 1.13 eV for the minority spin, which add in squares. In these sums the two spins have 0.15 and 0.32 states per eV and atom, with root-mean-square velocities of 3.76 and 1.27 × 10⁵ m/s. With one relaxation time, the current's spin polarisation is 62%, in favour of the majority spin."]}, "run_times": {"this_property": ["r²SCAN single point with band energies, 24 runs (29 atoms, 7×7×7 k-mesh, spin-polarised): from 25 s (bands at 16 k-points) to 2.0 min (bands at 160 k-points) on 16 vCPUs (AMD EPYC), summing to 31 min.", "BoltzTraP2, band interpolation and Boltzmann transport, 6 runs (29 atoms): from 5 s (24 bands, 16 irreducible k-points) to 35 s (24 bands, 1,059 irreducible k-points) on 4 vCPUs (AMD EPYC), summing to 71 s.", "Together these used 8.2 vCPU-hours."]}}